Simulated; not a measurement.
{"formula": "K2TlInTe4", "space_group": "I-42m", "property": "electric field gradients and quadrupole couplings", "method": {"name": "r²SCAN+rVV10", "program": "dft", "known_error": "In our tests on 74 crystals, 83 quadrupole couplings of various elements lay typically 10% from the measured ones, and within 25% four times in five, though small ones can be far off."}, "notes": ["The gradients are for atoms at rest. Vzz is the tensor's principal value of largest size. A coupling is the size of eQVzz/h, for the isotope's tabulated quadrupole moment Q (Stone, IAEA, INDC(NDS)-0833, 2021).", "Spin–orbit coupling is left out, which can move the gradients at and beside Tl, In and Te. In our tests it moved some heavy elements' by next to nothing, and Bi's in Bi₂Se₃ by over half.", "We haven't compared a gradient at Tl with measurement, so the known error doesn't cover it.", "The remaining notes are on the crystal's structure and ground state.", "Without spin–orbit coupling, a narrow gap in r²SCAN+rVV10 of a compound of Sb, Te, Hg or Tl can be too wide as well as too narrow."], "values": {"sites": {"K": {"Vzz_1e21_V_per_m2": 1.12, "asymmetry": 0.29, "isotope": "39K", "quadrupole_coupling_size_MHz": 1.63, "highest_NQR_line_MHz": 0.827}, "Tl": {"Vzz_1e21_V_per_m2": -5.62, "asymmetry": 0.0}, "In": {"Vzz_1e21_V_per_m2": -1.84, "asymmetry": 0.0, "Vzz_axis": "along c", "isotope": "115In", "quadrupole_coupling_size_MHz": 34.4, "highest_NQR_line_MHz": 5.73}, "Te": {"Vzz_1e21_V_per_m2": -42.0, "asymmetry": 0.4}}}, "structure": {"cell": {"a": 8.598, "c": 7.382}, "sites": [["K", "4c", 0, 0.5, 0], ["Tl", "2a", 0, 0, 0], ["In", "2b", 0, 0, 0.5], ["Te", "8i", 0.1799, 0.1799, 0.2569]], "relaxed_in": "r²SCAN+rVV10", "starting_structure": "a calculated one from the Alexandria database"}, "ground_state": {"method": "r²SCAN+rVV10", "program": "dft", "energy_above_hull_meV_per_atom": 4, "magnetic_order": "none"}, "notes_on_the_results": {"notes": ["By Löwdin's projections, In's p orbital along the axis of Vzz holds 0.55 electrons, and the two across it 0.59 each on average. These counts move charge from anions to cations, so they compare only between sites with like neighbours, and to about 0.03 electron. In our tests an imbalance of under 0.2 electron followed the gradient poorly."]}, "run_times": {"this_property": ["r²SCAN+rVV10 single point with electric field gradients (8 atoms, 144 k-points): 26 s on 4 vCPUs (Intel Xeon).", "r²SCAN+rVV10 single point (8 atoms, 144 k-points): 35 s on 4 vCPUs (Intel Xeon).", "Together these used 4.1 vCPU-minutes."]}}